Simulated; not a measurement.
{"formula": "Bi4Se3", "space_group": "R-3m", "property": "a calculation that gave no result", "of": {"calculation": "a search for hops corrected by DFT", "settings": {"ion": "Se", "by": "interstitial", "directions": 1}}, "method": {"name": "a search for hops corrected by DFT, for the crystal as relaxed in r²SCAN+rVV10", "program": "UPET 0.3.1, and the DFT code"}, "caution": "The crystal's structure or ground state is in some doubt; see the notes after the results.", "structure": {"cell": {"a": 4.269, "c": 40.779}, "sites": [["Bi", "6c", 0, 0, 0.1456], ["Bi", "6c", 0, 0, 0.2879], ["Se", "3a", 0, 0, 0], ["Se", "6c", 0, 0, 0.4156]], "relaxed_in": "r²SCAN+rVV10", "starting_structure": "a measured one from the Crystallography Open Database"}, "ground_state": {"method": "r²SCAN+rVV10", "program": "dft", "energy_above_hull_meV_per_atom": 5, "magnetic_order": "none"}, "notes_on_the_results": {"notes": ["No barrier is given for interstitial Se, since one candidate hop's saddle wasn't reached or wasn't sought, and the learned potential's rough energy halfway along it, 0.54 eV in this supercell, leaves open that this hop gives a lower path, once 0.23 eV is allowed for that energy's error. The search ran in the learned potential PET-MAD, in a supercell of 112 atoms that repeats every 16.8 Å, with the crystal's lattice held. The interstitial is neutral, since the crystal is a metal. As the potential relaxes it in this supercell, without DFT, the interstitial can rest in several forms. Form A is at (0.00, 0.00, 0.10), with 4 Bi at 2.79 to 3.00 Å and 3 Se at 3.08 Å. Form B, which is 0.08 eV higher, is a pair of Se atoms 2.78 Å apart that share one Se1 site (1 atom of Bi has moved 2.0 Å). Form C, which is 0.27 eV higher, is a pair of Se atoms 2.39 Å apart that share one Se2 site. Form D, which is 0.29 eV higher, is at (0.23, 0.11, 0.20), with 2 Bi at 2.63 to 2.70 Å, 1 more Bi at 3.21 Å and 2 Se at 3.23 to 3.27 Å. In r²SCAN+rVV10, form A is the lowest, and form C is 0.01 eV higher, form D is 0.07 eV higher and form B is 0.15 eV higher. Energies are counted from the interstitial's lowest form, and the potential's values, in the same supercell, are in brackets. Those values, all of the potential's other figures below and the lengths of the hops come from structures that the potential relaxed and DFT didn't. The interstitial's hops calculated in r²SCAN+rVV10 are one from form D to form D, of 1.46 Å along a, with its saddle at 0.17 eV (0.52); one from form A to form C, in which 2 atoms move together, by 1.44 and 1.20 Å, at 0.20 eV (0.45); one from form C to form C, in which 3 atoms move together, by 1.88, 1.27 and 1.20 Å, at 0.29 eV (0.54); one from form D to form D, of 2.66 Å along ⟨2 −1 1⟩, at 0.41 eV (0.58). The potential's own energies, on structures that it relaxed and DFT didn't, give 0.45 eV in this supercell. Taken as they stand, DFT's give a path in the ab plane at 0.20 eV. That figure is at best an upper limit, and doesn't count as a value. In the supercell the potential has 0.45 eV for the saddle that limits its own easiest path, and on the same structures, with no atom moved, a second potential, PET-OMat, has 0.37 eV.", "The remaining notes are on the crystal's structure and ground state.", "The ground state's bands, in r²SCAN+rVV10, touch or overlap only slightly, and that functional can close a real gap."]}, "run_times": {"this_calculation": ["The learned potential PET-MAD, relaxations and nudged elastic bands for an interstitial's hops, then single points of the smaller cell in PET-OMat (113 atoms, at least 18 paths, minima and saddles relaxed again with 225 atoms): 2.6 h on 16 vCPUs (AMD EPYC).", "The learned potential PET-MAD, finite-difference Hessian to precondition DFT's steps, 8 runs (113 atoms): 1.7 to 2.9 min each on 4 vCPUs (AMD EPYC), summing to 18 min.", "r²SCAN+rVV10 single point, 16 runs (113 atoms, 16 k-points): 2.7 to 4.8 min each on 16 vCPUs (AMD EPYC), summing to 59 min.", "Together these used 59 vCPU-hours."]}}